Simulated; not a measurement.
{"step": "WOF3* → WOF2* + F*", "face": "W(110)", "about": "Part of a network of reactions for the thermal atomic layer deposition of W on itself. The slab was cut from the crystal at rev-vdW-DF2's lattice (a = 3.172 Å), and is 6.7 Å thick, with its lowest 50% of atoms held. In rev-vdW-DF2's tests of this slab with Cl, CO and an adatom, a finer k-mesh than the energies' moved an energy of adsorption by up to 0.04 eV (2.1%), a wider cell (where the site was the same) by 0.010 eV (0.5%), and more held layers by 0.02 eV (0.8%), where the percentages are of those energies' mean size.", "method": "Plane-wave PAW DFT in our DFT code. rev-vdW-DF2 made the structures and vibrations, from starts that learned potentials proposed, and r²SCAN+rVV10, optB88-vdW and RPBE are single points on those structures. optB88-vdW is close kin to rev-vdW-DF2, so their agreement shows little, and RPBE has no dispersion, so it binds large fragments too weakly. A star marks what is adsorbed. Each fragment is alone in its cell on a clean face, where a film that grows is crowded and rough. Energies are electronic, with no zero-point energy unless they say so. The slab is W64, with its lowest 32 atoms held, in a cell of 1.14 nm² by 22.5 Å, with a dipole correction. Its k-mesh is 3×3 for structures and 3×3 for energies, which are extrapolated from a Gaussian smearing of 0.2 eV. Each energy had a search for lower electronic states. rev-vdW-DF2's also tested for a magnet, and the other methods have spin only where it found one. Wavenumbers are with the slab held still, so by the reduced mass the stretch of a bond to one of its atoms is too low, by up to about half where that atom is much the lighter. Reactants and products are each at their lowest found, and apart, from runs that aren't among those timed here. Atoms count as bonded within 1.22 times the sum of their covalent radii plus 0.1 Å, and hollows of different stacking aren't told apart.", "search": "The learned potential PET-MAD began 18 scans and 40 guesses with the bonds half made, and refined the lowest, which it also tried at 24 other places. Another learned potential climbed from 32 copies of the lowest tops. DFT tried 4 of the lowest paths, and a lower one may exist. Moves between sites and conformers are taken to be faster than the step. One calculator jumped between all these structures, which is the likely cause of any warning on its trajectory's energy.", "known_errors": ["Against 15 barriers of small molecules on Ru, Rh, Ir and NiAl, derived from measurements (three are those of functionals that match molecular beams, one of them RPBE), the mean absolute error was 0.41 eV (46% of the mean size) in rev-vdW-DF2, 0.50 (55%) in r²SCAN+rVV10, 0.35 (39%) in optB88-vdW and 0.16 (18%) in RPBE. On average rev-vdW-DF2 put the 7 from the gas 0.56 eV (77%) too low, the 5 splittings on the surface 0.29 eV (31%) too low and the 3 recombinations 0.28 eV (22%) too high. In rev-vdW-DF2, 29 differences between them of over 0.2 eV (0.87 on average) were 58% off, and 86% had the right sign. So rev-vdW-DF2 missed our pass mark (0.2 eV and 25%, with differences under 50% off and 85% right in sign). RPBE met it. Trends between faces are barely tested. No measured case had a halogen, a precursor or a large ligand, or was on Mo or a silicide.", "In all 26 whole reactions that were checked against tabulated enthalpies (of metal halides, carbonyls and RuO₄), all four methods put the way from the gaseous precursor to the film too far uphill, by a mean 1.6 to 1.9 eV a molecule (47% to 57% of the mean size). Their spread doesn't show this error, and how it's shared among the steps is unknown.", "A random 162 steps were searched again on PET-MAD alone, about three times as hard and from another seed. In rev-vdW-DF2 its top was over 0.1 eV lower (about 14% of a typical barrier) in 24, and that much higher in 11. Only 10 of the lower ones were converged saddles that lead to the products, and those were at most 0.5 eV lower.", "As a test of the program alone, VASP made r²SCAN+rVV10 single points on the same structures for 1099 steps of smaller fragments without spin. Its barriers differed from our DFT code's by a mean 0.004 eV (0.6% of their mean size), and by at most 0.03."], "outcome": "The top is a saddle that was converged on DFT's forces, with a negative curvature along its mode. DFT relaxations from its two sides gave the structures before and after it. Those could stop at 0.05 eV/Å, so either may be a shelf and no true minimum.", "top_above_the_reactants_eV": {"rev-vdW-DF2": 0.78, "r²SCAN+rVV10": 0.82, "optB88-vdW": 0.77, "RPBE": 0.76, "range": "0.06 eV, 8% of their mean size (0.05 eV without RPBE)"}, "reaction_energy_eV": {"rev-vdW-DF2": 0.15, "r²SCAN+rVV10": 0.18, "optB88-vdW": 0.15, "RPBE": 0.14, "range": "0.04 eV, 26% of their mean size (0.03 eV without RPBE)", "signs": "agree"}, "rates": {"about": "By transition-state theory, at kT/h over the highest in free energy of the top and the two sides, with no tunnelling, diffusion or count of equivalent paths. Where two fragments meet, a constant is per site, and is to be multiplied by both coverages. The adsorbate's atoms vibrate harmonically on a rigid slab, with imaginary modes and those under 50 cm⁻¹ raised to that, which understates the entropy of what is loosely bound.", "°C": [200, 300, 400], "forward": {"rev-vdW-DF2_zero_point_change_to_the_top_eV": -0.02, "rev-vdW-DF2_prefactor_over_the_top_at_300_°C_per_s": "7.5e+12", "log10_rate_constant_per_s": {"rev-vdW-DF2": [4.7, 6.2, 7.2], "r²SCAN+rVV10": [4.3, 5.8, 6.9], "optB88-vdW": [4.8, 6.2, 7.2], "RPBE": [5.0, 6.4, 7.4], "range": [0.7, 0.6, 0.5], "range_without_RPBE": [0.5, 0.4, 0.3]}}, "backward": {"rev-vdW-DF2_zero_point_change_to_the_top_eV": 0.0, "rev-vdW-DF2_prefactor_over_the_top_at_300_°C_per_s": "2.5e+12", "log10_rate_constant_per_s": {"rev-vdW-DF2": [5.7, 6.9, 7.7], "r²SCAN+rVV10": [5.5, 6.7, 7.6], "optB88-vdW": [5.7, 6.9, 7.7], "RPBE": [5.7, 6.9, 7.7], "range": [0.2, 0.2, 0.1], "range_without_RPBE": [0.2, 0.2, 0.1]}}}, "in_rev-vdW-DF2": {"apart": {"WOF3*": "W to 4 W; F to 1 W (×2); O to 1 W", "WOF2*": "W to 4 W; F to 1 W; O to 1 W", "F*": "F to 2 W"}, "along_the_path": {"before": {"eV_against_the_top_on_the_structures_mesh": -0.23, "parting_W1–F4_Å": 2.0, "bonded": "W to 4 W; F to 1 W (×3); O to 1 W"}, "top": {"eV_against_the_top_on_the_structures_mesh": 0.0, "parting_W1–F4_Å": 2.53, "bonded": "W to 3 W; F to 1 W (×2); O to 1 W"}, "after": {"eV_against_the_top_on_the_structures_mesh": -0.11, "parting_W1–F4_Å": 3.25, "bonded": "W to 3 W; F to 1 W (×2); O to 1 W"}}, "at_the_top": {"bonds_to_the_slab_Å": {"W1–W(s)": [2.7, 2.73, 2.76], "F2–W(s)": [2.33], "F4–W(s)": [1.97], "O5–W(s)": [2.04]}, "own_bonds_Å": {"W1–F2": 1.98, "W1–F3": 1.87, "W1–F4": 2.53, "W1–O5": 1.82}, "bader_charge_e": -1.34, "bader_charges_e": {"W1": 1.62, "F2": -0.67, "F3": -0.62, "F4": -0.68, "O5": -0.99}, "work_function_eV": {"clean": 5.02, "with_it": 5.19}, "d_band_centre_of_the_bonded_atoms_when_clean_eV": 0.0, "largest_move_of_a_slab_atom_Å": 0.16, "wavenumbers_cm-1": "81i 61 85 112 122 137 173 177 242 289 418 469 511 636 716", "structure_Å": "W1 0.00 0.00 2.19; F2 0.45 1.92 2.36; F3 1.29 -0.70 3.35; F4 -2.05 1.48 2.11; O5 -1.49 -1.05 2.14; W(s) -1.43 -1.11 0.11; W(s) 1.34 -1.00 0.07; W(s) 0.51 1.62 0.06; W(s) -2.31 1.58 0.16"}}, "run_times": ["a search for a fragment's poses with the learned potential PET-MAD (69 atoms): 334 s on 16 vCPUs (AMD EPYC).", "a search for a step's saddles with the learned potential PET-MAD (69 atoms): 894 s on 16 vCPUs (AMD EPYC).", "rev-vdW-DF2 search for a saddle and its ends in our DFT code, with the learned potential PET-MAD choosing the steps, 2 runs (69 atoms): 3,311 to 7,340 s each on 16 vCPUs (Intel Xeon).", "rev-vdW-DF2 relaxation of a slab in our DFT code (64 atoms): 78 s on 16 vCPUs (Intel Xeon).", "rev-vdW-DF2 single point on a slab in our DFT code, with a search for lower electronic states, 3 runs (64 to 69 atoms): 35 to 337 s each on 16 vCPUs (AMD EPYC).", "r²SCAN+rVV10 single point on a slab in our DFT code, with a search for lower electronic states, 2 runs (64 to 69 atoms): 196 to 743 s each on 16 vCPUs (Intel Xeon).", "optB88-vdW single point on a slab in our DFT code, with a search for lower electronic states, 2 runs (64 to 69 atoms): 66 to 75 s each on 16 vCPUs (AMD EPYC, Intel Xeon).", "RPBE single point on a slab in our DFT code, with a search for lower electronic states, 2 runs (64 to 69 atoms): 36 to 163 s each on 16 vCPUs (AMD EPYC, Intel Xeon).", "searches for saddles and their ends with a learned potential, and not DFT (69 atoms): 11 s on one shared H100.", "rev-vdW-DF2 force constants of an adsorbate by finite differences in our DFT code (69 atoms): 897 s on 16 vCPUs (AMD EPYC)."]}